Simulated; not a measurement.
{"formula": "Ba2V2Te2O11", "space_group": "P2_1/m", "property": "relaxed structure and ground state", "method": {"name": "r²SCAN+D3", "program": "dft", "in_general": "The crystal is relaxed with density functional theory in a plane-wave PAW code, using r²SCAN+D3, with spin. That is r²SCAN, a meta-GGA functional, with the D3(BJ) correction for dispersion forces. DFT starts from a learned potential's guess (PET-MAD or PET-OMat) where that lies near the starting structure, and from the starting structure too where the guess goes far. A few collinear magnetic orders are tried wherever a moment survives, and the relaxation keeps the starting symmetry unless such an order lowers it. All this is at 0 K, for perfectly ordered crystals, without zero-point energy, spin–orbit coupling or a Hubbard U. D3 adds an attraction between pairs of atoms, whose strength goes by their elements and their numbers of neighbours. It is used with Becke–Johnson damping and without its three-body term. D4 has one, but its pair terms differ too, since they depend on charges and have other fitted numbers. In the binding between layers, chains or molecules, that difference outweighed the triples in about half of 38 crystals that we compared. For some elements the pairs' strength can change abruptly with the number of neighbours, which put steps of up to 75 meV per atom in the energies of their measured crystals as we scaled the cells. Such steps turned up with Cr, Mn, Fe, Co, Ni, Ge, Mo, Tc, Ru, Pd, In, Sn, W, Re, Tl and Pb, though seldom with some of them."}, "structure": {"cell": {"a": 7.461, "b": 7.651, "c": 9.567, "beta": 93.79}, "sites": [["Ba", "2e", 0.129, 0.25, 0.356], ["Ba", "2e", 0.8696, 0.25, 0.9292], ["V", "2e", 0.3892, 0.25, 0.0754], ["V", "2e", 0.6846, 0.25, 0.5157], ["Te", "4f", 0.2916, 0.0354, 0.7368], ["O", "2e", 0.1955, 0.25, 0.6456], ["O", "2e", 0.3432, 0.25, 0.8885], ["O", "2e", 0.4834, 0.25, 0.4344], ["O", "2e", 0.6162, 0.25, 0.121], ["O", "2e", 0.674, 0.25, 0.6866], ["O", "4f", 0.0833, 0.5193, 0.8195], ["O", "4f", 0.1943, 0.5672, 0.5478], ["O", "4f", 0.2943, 0.0743, 0.1412]], "relaxed_in": "r²SCAN+D3", "starting_structure": "a measured one from the Crystallography Open Database", "before_relaxation": {"space_group": "P2_1/m", "cell": {"a": 7.508, "b": 7.669, "c": 9.571, "beta": 93.57}, "sites": [["Ba", "2e", 0.128, 0.25, 0.3601], ["Ba", "2e", 0.8707, 0.25, 0.9299], ["V", "2e", 0.3898, 0.25, 0.077], ["V", "2e", 0.6846, 0.25, 0.5144], ["Te", "4f", 0.2884, 0.0362, 0.739], ["O", "2e", 0.1929, 0.25, 0.6481], ["O", "2e", 0.3382, 0.25, 0.8904], ["O", "2e", 0.4839, 0.25, 0.437], ["O", "2e", 0.6163, 0.25, 0.1204], ["O", "2e", 0.6766, 0.25, 0.6842], ["O", "4f", 0.0812, 0.5203, 0.8214], ["O", "4f", 0.1947, 0.5665, 0.5503], ["O", "4f", 0.2966, 0.0747, 0.1442]]}}, "values": {"volume_Å3_per_atom": 16.03, "density_g_per_cm3": 4.92, "formation_energy_eV_per_atom": -2.36, "band_gap_eV": 3.53, "least_direct_gap_eV": 3.54, "magnetic_order": "none"}, "measured": ["Measured at an unlisted temperature: a = 7.508 Å, b = 7.669 Å, c = 9.571 Å and β = 93.57° (Zhang et al., Inorganic Chemistry, 2010; COD 4317374). The relaxed volume is 0.9% smaller. In the measured cell, the relaxed fractional coordinates put every atom within 0.05 Å of its measured place."], "notes_on_the_results": {"notes": ["Relaxed Ba₂V₂Te₂O₁₁: space group P2_1/m, 34 atoms in the primitive cell, 16.03 Å³ per atom, 4.92 g/cm³", "Neighbours: Ba1 has 10 O at 2.70 to 3.06 Å. Ba2 has 8 O at 2.66 to 2.98 Å [1 more O at 3.58 Å]. V1 and V2 have 4 O at 1.64 to 1.80 Å [VO₄ tetrahedron, angles 103 to 113°]. Te has 4 O at 1.84 to 2.21 Å. O1 has 2 Te at 1.97 Å (113° apart) and 1 Ba at 2.78 Å. O2 has 1 V at 1.80 Å and 2 Te at 2.21 Å. O3, O4 and O5 have 1 V at 1.64 to 1.72 Å and 1 Ba at 2.66 to 2.72 Å. O6 has 1 Te at 1.84 Å and 3 Ba (1 at 2.84, 1 at 2.85 and 1 at 2.98 Å). O7 has 1 V at 1.79 Å, 1 Te at 2.06 Å (V–O–Te 116°) and 2 Ba at 2.99 and 3.06 Å. O8 has 1 V at 1.66 Å and 2 Ba at 2.81 and 2.83 Å. The shortest Ba–V distance is 3.42 Å.", "Formation energy: −2.360 eV per atom, from bcc Ba (space group Im-3m), bcc V (space group Im-3m), trigonal Te (space group P3_121) and O₂ molecules.", "Magnetism: no moments survive from a start with parallel spins.", "Band gap (r²SCAN+D3): 3.53 eV, indirect, from the zone-boundary point k = (0.5, 0, 0) to the zone-boundary point k = (0.5, 0, −0.5). The least direct gap is 3.54 eV, at a point near k = (0.5, 0, −0.22). Here k is in the reciprocal axes of the conventional cell."]}, "run_times": {"this_calculation": ["The learned potential PET-OMat, first guess at the structure, which DFT may not use (34 atoms): 14 s on 4 vCPUs (Intel Xeon).", "r²SCAN+D3 single point, 2 runs (34 atoms): 12 s (3×3×3 k-mesh, spin-polarised) and 12 s (72 k-points) on 16 vCPUs (AMD EPYC).", "r²SCAN+D3 relaxation (34 atoms, 3×3×3 k-mesh, 9 steps): 19 s on 16 vCPUs (AMD EPYC).", "r²SCAN+D3 single point with band energies, 2 runs (34 atoms, 3×3×3 k-mesh): 11 s (bands at 21 k-points) and 17 s (bands at 54 k-points) on 16 vCPUs (AMD EPYC).", "s-dftd3, D3 dispersion energies at several volumes (34 atoms): 1 s on 4 vCPUs (AMD EPYC).", "Together these used 20 vCPU-minutes."]}}